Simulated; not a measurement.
{"formula": "K4Ru(NO2)6", "space_group": "R-3", "property": "Seebeck coefficient against doping and temperature", "of": {"carriers": "holes"}, "method": {"name": "Boltzmann equation at a constant relaxation time, on r²SCAN's bands with spin–orbit coupling", "program": "The DFT code and BoltzTraP2 26.3.1", "known_error": "In our only tests with gaps over 1 eV in r²SCAN, on three oxides and TiCoSb, whose gaps reach 2.2 eV, it fell short of all 14 measured coefficients, typically by a third."}, "notes": ["BoltzTraP2 interpolated the bands from 19 k-points that symmetry leaves distinct, and misses further points near the edges by about 2 meV.", "Each mass is that of one parabolic band with as many holes and the same conductivity or Seebeck coefficient.", "The values without an axis are for grains of all orientations side by side.", "While one sign of carrier conducts, the coefficient depends on how the relaxation time changes with energy, and not on its length. The second set of values has scattering in proportion to the density of states, which in doped crystals missed measurements by more, nearly always falling short, and sometimes had the wrong sign.", "Doping only moves the Fermi level in the static crystal's bands, which is crude at 10²¹ per cm³. Phonon drag and polarons are left out, and whether the crystal can be so doped or so heated isn't calculated.", "The remaining notes are on the crystal's structure and ground state.", "The gap in r²SCAN is typically 20 to 30% too narrow, by our tests."], "caution": "Some of these results are doubtful; see the notes after them.", "structure": {"cell": {"a": 7.41, "c": 22.289}, "sites": [["K", "6c", 0, 0, 0.1908], ["K", "6c", 0, 0, 0.38], ["Ru", "3a", 0, 0, 0], ["N", "18f", 0.0764, 0.5436, 0.6123], ["O", "18f", 0.0272, 0.7623, 0.7139], ["O", "18f", 0.0218, 0.7501, 0.9028]], "relaxed_in": "r²SCAN", "starting_structure": "a measured one from the Crystallography Open Database"}, "values": {"net_doping_per_cm3": [1e+18, 1e+19, 1e+20, 1e+21], "seebeck_coefficient_microvolt_per_K": {"300 K": [735, 537, 337, 128], "600 K": [790, 592, 394, 198], "900 K": [881, 683, 485, 297]}, "seebeck_coefficient_with_scattering_by_density_of_states_microvolt_per_K": {"300 K": [712, 513, 314, 110], "600 K": [799, 602, 404, 216], "900 K": [928, 730, 533, 349]}, "seebeck_coefficient_by_axis_microvolt_per_K": {"a": {"300 K": [737, 539, 339, 130], "600 K": [792, 594, 395, 199], "900 K": [881, 683, 485, 297]}, "c": {"300 K": [719, 520, 321, 113], "600 K": [779, 581, 382, 187], "900 K": [882, 684, 486, 301]}}, "conductivity_over_relaxation_time_1e18_per_ohm_m_s": {"300 K": [0.00037, 0.0037, 0.036, 0.29], "600 K": [0.00018, 0.0018, 0.018, 0.16], "900 K": [0.00015, 0.0015, 0.015, 0.14]}, "conductivity_over_relaxation_time_by_axis_1e18_per_ohm_m_s": {"a": {"300 K": [0.00049, 0.0049, 0.048, 0.39], "600 K": [0.00025, 0.0025, 0.024, 0.21], "900 K": [0.0002, 0.002, 0.02, 0.19]}, "c": {"300 K": [0.00012, 0.0012, 0.012, 0.09], "600 K": [5.5e-05, 0.00055, 0.0054, 0.045], "900 K": [4.3e-05, 0.00043, 0.0043, 0.04]}}, "fermi_level_below_the_valence_band_top_eV": {"300 K": [-0.19, -0.13, -0.07, -0.01], "600 K": [-0.42, -0.3, -0.18, -0.06], "900 K": [-0.66, -0.48, -0.3, -0.11]}, "conductivity_mass_in_electron_masses": {"300 K": [77, 77, 79, 98], "600 K": [150, 150, 160, 180], "900 K": [190, 190, 190, 200]}, "seebeck_mass_in_electron_masses": {"300 K": [6.5, 6.5, 6.4, 4.9], "600 K": [5.0, 5.0, 5.0, 4.7], "900 K": [6.7, 6.7, 6.7, 7.1]}, "highest_power_factor_over_relaxation_time_1e10_W_per_m_K2_s": {"300 K": 0.62, "600 K": 0.61, "900 K": 1.2}, "doping_at_that_power_factor_per_cm3": {"300 K": 4e+20, "600 K": 1e+21, "900 K": 1e+21}, "seebeck_coefficient_at_that_power_factor_microvolt_per_K": {"300 K": 204, "600 K": 198, "900 K": 297}, "gap_of_these_bands_eV": 2.7}, "ground_state": {"method": "r²SCAN", "program": "dft", "energy_above_hull_meV_per_atom": 97, "magnetic_order": "none"}, "notes_on_the_results": {"notes": ["The holes are so heavy that they may hop rather than move in bands, which the calculation assumes.", "The bands have a gap of 2.70 eV, against a gap of 2.77 eV without spin–orbit coupling.", "Within 0.3 eV of their top, the valence bands have maxima at the zone-boundary point k = (0, 0, 1.5) (one valley), at the zone-boundary point k = (0, 0, 1.5) (one valley, 0.12 eV lower), at the zone-boundary point k = (0, 0, 1.5) (one valley, 0.20 eV lower) and at Γ (one valley, 0.29 eV lower). Here k is in the reciprocal axes of the conventional cell. Valleys with a barrier of under 15 meV between them count as one.", "The highest power factor is sought among the dopings of 10¹⁷ to 10²¹ per cm³ that give the coefficient the carriers' own sign, and leave the Fermi level within 0.5 eV of the gap. At 600 and 900 K it is still rising at one of those limits."]}, "run_times": {"this_property": ["r²SCAN+SOC single point with band energies, 2 runs (23 atoms, 25 k-points): 14 s (bands at 19 k-points) and 23 s (bands at 40 k-points) on 16 vCPUs.", "BoltzTraP2, band interpolation and Boltzmann transport (23 atoms, 13 bands, 19 irreducible k-points): 4 s on 4 vCPUs (AMD EPYC).", "BoltzTraP2, band interpolation and search for valleys (23 atoms, 13 bands, 19 irreducible k-points): 2 s on 4 vCPUs (AMD EPYC).", "Together these used 10 vCPU-minutes."]}}